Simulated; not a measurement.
{"formula": "AgCu3F7", "space_group": "P-1", "property": "effective masses", "method": {"name": "r²SCAN without spin–orbit coupling or phonons, as the bare bands' conductivity masses, averaged over each edge's carriers at 300 K", "program": "The DFT code and BoltzTraP2 26.3.1"}, "notes": ["A carrier's mass is the harmonic mean over directions.", "The distance to the next band is the least at one k-point, among the states within 0.1 eV of the edge.", "The moments are held in their order, which a real crystal may have lost at 300 K. Another order, even of nearly the same energy, can halve or double a heavy mass.", "Values are capped at 50 mₑ. A heavier mass is only rough, and the interpolation's noise can make it far too light.", "The remaining notes are on the crystal's structure and ground state.", "r²SCAN can choose the wrong magnetic order, or give one to a crystal that really has none."], "caution": "Some of these results are doubtful; see the notes after them.", "values": {"electron_mass_mₑ": 8.5, "electron_masses_by_direction_mₑ": {"at 12° from a": 5.0, "at 18° from [1−1−1]": 9.5, "at 23° from [11−1]": 22}, "electron_density_of_states_mass_mₑ": 6.5, "effective_density_of_conduction_states_at_300_K_per_cm3": 4.1e+20, "distance_to_the_next_conduction_band_of_its_spin_eV": 0.02, "hole_mass_mₑ": 13, "hole_masses_by_direction_mₑ": {"at 22° from [11−1]": 5.6, "at 13° from [1−11]": 20, "at 17° from [1−1−1]": "over 50"}, "hole_density_of_states_mass_mₑ": 14, "effective_density_of_valence_states_at_300_K_per_cm3": 1.3e+21, "distance_to_the_next_valence_band_of_its_spin_eV": 0.03}, "structure": {"cell": {"a": 5.299, "b": 5.318, "c": 5.569, "alpha": 70.73, "beta": 70.38, "gamma": 82.45}, "sites": [["Ag", "1a", 0, 0, 0], ["Cu", "1e", 0.5, 0.5, 0], ["Cu", "2i", 0.3178, 0.7686, 0.4543], ["F", "1b", 0, 0, 0.5], ["F", "2i", 0.1999, 0.6168, 0.2454], ["F", "2i", 0.3347, 0.3375, 0.7391], ["F", "2i", 0.4353, 0.816, 0.7308]], "relaxed_in": "r²SCAN", "starting_structure": "a calculated one from the Alexandria database"}, "ground_state": {"method": "r²SCAN", "program": "dft", "energy_above_hull_meV_per_atom": 77, "magnetic_order": "antiferromagnetic"}, "notes_on_the_results": {"notes": ["Holes: 5.62 mₑ at 22° from [11−1], 19.9 at 13° from [1−11] and 170 at 17° from [1−1−1], with a harmonic mean of 12.8. Their density-of-states mass, with all bands and valleys, is 13.6 mₑ. At the edge's own wavevector, the next band of its spin lies 0.14 eV lower. Among the states within 0.1 eV of the edge, that vertical distance falls to about 0.03 eV.", "The gap of these bands, 0.97 eV, is well under HSE06's, 3.39, but HSE06 can overstate the gaps of such compounds, so either may be the nearer.", "The magnetic cell is twice as large as the crystal's primitive cell. That folds the bands, so the next band can be the same one, brought from another wavevector.", "The remaining notes are on the crystal's structure and ground state.", "The crystal's relaxation began in space group C2/m with 11 atoms in the primitive cell, and didn't keep that symmetry.", "Without a U, the gap in r²SCAN of a compound with moments on an open d shell can be several times too narrow."], "on_the_method": {"known_error": "We have no test on magnets or on bands as narrow as its electrons' and holes', whose masses depend strongly on the functional, and whose real carriers often hop as small polarons."}}, "run_times": {"this_property": ["r²SCAN single point with band energies, 4 runs (22 atoms, 144 k-points, spin-polarised): from 49 s (bands at 99 k-points) to 1.7 min (bands at 320 k-points) on 16 vCPUs (AMD EPYC), summing to 5.5 min.", "BoltzTraP2, band interpolation and Boltzmann transport (22 atoms, 16 bands, 357 irreducible k-points): 6 s on 4 vCPUs (AMD EPYC).", "Together these used 88 vCPU-minutes."]}}